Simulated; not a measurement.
{"formula": "Rb2IrO2F4", "space_group": "C2/m", "property": "magnetic ground state among collinear orders", "method": {"name": "r²SCAN", "program": "The DFT code, and the DFT code for spin–orbit coupling, in r²SCAN's locally collinear form", "known_error": "On insulators without a U in our tests, it told rightly whether a magnet has a net moment or is an antiferromagnet in 124 of 135, missed measured ordered moments by 0.4 μB on average, and gave an order to 9 of 22 that really have none. Its competing phases and elements may have used any of our builds. Put on one zero, their energies agreed within 0.13 meV per atom in nine of ten, but about one magnetic run in fifty ended in another state."}, "notes": ["The moments are spins alone, and a site's is that within a sphere whose radius is about 0.4 of its atom's shortest bond. That holds only a third to three quarters of a 4d or 5d ion's spin.", "The values with spin–orbit coupling rest on a further run, with no atom moved and the spins started along c. All the others leave it out.", "The magnetic orders were compared without spin–orbit coupling, which is strong on Ir, and can change which is lowest."], "caution": "Some of these results are doubtful; see the notes after them.", "structure": {"cell": {"a": 10.215, "b": 6.038, "c": 4.788, "beta": 91.13}, "sites": [["Rb", "4i", 0.3347, 0, 0.7028], ["Ir", "2a", 0, 0, 0], ["O", "4i", 0.1397, 0, 0.2281], ["F", "8j", 0.0813, 0.2385, 0.7852]], "relaxed_in": "r²SCAN", "starting_structure": "a calculated one from the Alexandria database"}, "values": {"magnetic_order": "antiferromagnetic", "kind_of_order_is_decided_in_this_method": true, "net_moment_μB_per_formula_unit": 0.0, "site_moments_μB": {"Ir": [0.3, -0.3], "O": [0.22, -0.22]}, "with_spin_orbit": {"sizes_of_spin_moments_μB": {"Ir": 0.16, "O": 0.13}}, "without_it_on_the_same_k_points": {"sizes_of_spin_moments_μB": {"Ir": 0.3, "O": 0.22}}, "list_of_orders": [{"order": "the ground state's order (spins opposed in all of the Ir–Ir pairs at 4.79 Å and half at 5.93 Å)", "energy_meV_per_magnetic_atom": -1.9}, {"order": "spins opposed in none of the Ir–Ir pairs at 4.79 Å and half at 5.93 Å", "energy_meV_per_magnetic_atom": -1.7}, {"order": "spins opposed in all of the Ir–Ir pairs at 4.79 Å and none at 5.93 Å", "energy_meV_per_magnetic_atom": -0.2}, {"order": "parallel spins", "energy_meV_per_magnetic_atom": 0}]}, "ground_state": {"method": "r²SCAN", "program": "The DFT code, and the DFT code for spin–orbit coupling, in r²SCAN's locally collinear form", "energy_above_hull_meV_per_atom": 25}, "notes_on_the_results": {"notes": ["By their coarse meshes of k-points, the list's energies can be several meV off.", "Spins are opposed in all of the Ir–Ir pairs at 4.79 Å and in half at 5.93 Å. The spins form alternating (1 1 −1) layers, 3.5 Å apart.", "This is the lowest state found from seven collinear starts. The list's distances and energies, per Ir, are from rougher runs with fewer k-points, on the structure relaxed from parallel spins. With the full k-points, and relaxed only where that promised a gain, this state lies 1.9 meV per Ir below parallel spins. Relaxing this order promised next to no gain, so its structure is the one to which the parallel start relaxed. The list leaves out further states, from +0.4 up.", "Without a U, the gap in r²SCAN of a compound with moments on an open d shell can be several times too narrow.", "The two runs' gaps are 0.59 eV with the coupling and 0.39 eV without it, and the gap that is given adds that change to the ground state's own. The spins' common axis was held where it started, and another may be lower in energy.", "With spin–orbit coupling, Ir's spin density can point many ways within each atom, and r²SCAN has no unique form for that. The run with it takes the locally collinear form, which follows the spin's direction at each point. The gap and Ir's spin can depend strongly on that choice, and on the code. The projected form, which is the DFT code's default and takes only the spin along one axis, tends to give narrower gaps, and the multicollinear form wider ones. None is known to be the most accurate.", "The integral of the spin density's size, whatever its direction, is 1.07 μB per formula unit with the coupling and 1.09 without it."]}}